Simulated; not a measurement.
{"formula": "La3CoWO6S3", "space_group": "P6_3/m", "property": "point defect", "of": {"defect": "O vacancy"}, "method": {"name": "DD-RSH-CAM supercell at one k-point, with the atoms held where r²SCAN left them after a search in PBEsol, and corrected for its size", "program": "VASP 6.6.1, with our DFT code for the band gap and the permittivities, and pydefect 0.10.1 for the correction", "known_error": "Seven anion vacancies' levels were 0.2 eV from measured ones on average."}, "notes": ["Charges from +2 to 0 were calculated, in a supercell of 84 atoms whose images lie 10.9 Å apart. There, at one mean-value k-point, away from Γ, VASP relaxed four defect structures with PBEsol, and then, with r²SCAN, the best at each charge that the defect held. A relaxation stops, often at its first step in the second functional, once it is predicted to gain under 4 meV more in the first or 8 meV in the second, and that gain is counted. One that runs out of steps may have up to 50 meV left. The size correction (after Kumagai and Oba) uses a static permittivity of 22 to 25 by axis.", "The host's Co may turn high-spin beside a defect, which wasn't sought, so lower states may have been missed.", "The remaining notes are on the crystal's structure and ground state.", "The gap in r²SCAN is typically 20 to 30% too narrow, by our tests."], "caution": "Some of these results are doubtful; see the notes after them.", "structure": {"cell": {"a": 9.385, "c": 5.539}, "sites": [["La", "6h", 0.4055, 0.09, 0.25], ["Co", "2b", 0, 0, 0], ["W", "2c", "1/3", "2/3", 0.25], ["O", "12i", 0.1626, 0.5265, 0.0259], ["S", "6h", 0.0441, 0.8318, 0.25]], "relaxed_in": "r²SCAN", "starting_structure": "a calculated one from the Alexandria database"}, "values": {"stable_charges": null, "transition_levels": null}, "ground_state": {"method": "r²SCAN", "program": "our DFT code", "energy_above_hull_meV_per_atom": 0, "magnetic_order": "none"}, "notes_on_the_results": {"notes": ["VASP then ran DD-RSH-CAM on two of the defect's structures and on the perfect cell, with the atoms held. Those are the states that were stable in r²SCAN or might become so, and the hybrid hasn't tested any other charge. The valence-band top is the perfect cell's highest level, moved by r²SCAN's step from its k-point to the true top, and the gap of 2.7 eV is DD-RSH-CAM's by our DFT code. These values leave out spin–orbit coupling, which hardly changes the ground state's gap. DD-RSH-CAM's share of exact exchange falls from 100% at short range to 15% at long range, which is the inverse of the crystal's electronic permittivity, and is half way between at 0.3 Å. Where a band edge is made of d levels whose shell isn't full, DD-RSH-CAM's gap can be far too wide: by 1 to 3 eV in the monoxides from MnO to NiO (Liu et al., 2020, J. Phys.: Condens. Matter 32, 015502). In our tests it is 0.7 eV too wide in TiO₂, whose shell is empty, and in LiCoO₂, whose cobalt has no moment, it is 6.5 eV where HSE06 gives 4.2.", "Its levels in DD-RSH-CAM aren't settled, since not every run finished soundly.", "Counting from the valence-band top, the study from r²SCAN's energies, in HSE06's gap of 2.0 eV, has (+2/+1) at 1.31 eV; (+1/0) not settled. That puts (+2/+1) 0.67 eV below HSE06's conduction-band bottom. That study's energy at a charge of +1 isn't plain r²SCAN's, whose self-interaction tends to spread a carrier. The trapped electron's energy is taken from its orbital, as calculated in the same structure without that carrier. Not all of that study's levels are settled.", "These further numbers aren't settled. DD-RSH-CAM has only a state at a charge of +2, and so no level."]}, "run_times": {"this_property": ["Our DFT code, r²SCAN DFPT permittivity and Born charges with their ground state (28 atoms, 96 k-points, further k-points of its own for the field's response): 40 s on 16 vCPUs (Intel Xeon).", "Our DFT code, RPA@r²SCAN dielectric matrix at one q-point with its ground state (28 atoms, 2 k-points, 1,763 empty bands, 150 eV screening cutoff): 68 s on 16 vCPUs (Intel Xeon).", "Our DFT code, DD-RSH-CAM single point (28 atoms, 45 k-points): 4.7 min on 16 vCPUs (Intel Xeon).", "Our DFT code, DD-RSH-CAM's screened stand-in single point with band energies (28 atoms, 45 k-points, bands at 3 k-points): 7.2 min on 16 vCPUs (Intel Xeon).", "Our DFT code, HSE06 single point with band energies (28 atoms, 45 k-points, bands at 3 k-points): 6.4 min on 16 vCPUs (AMD EPYC).", "Our DFT code, r²SCAN single point with band energies (28 atoms, 54 k-points, bands at 4 k-points): 25 s on 4 vCPUs (AMD EPYC).", "Our DFT code, r²SCAN DFPT Γ-point phonons, permittivity and Born charges with their ground state (28 atoms, 96 k-points, further k-points of its own for the field's response): 2.5 min on 16 vCPUs (AMD EPYC).", "pydefect, finite-size charge corrections, 12 runs: 2 to 7 s each on 4 vCPUs (AMD EPYC), summing to 38 s.", "Its runs, timed or not, include those on the perfect crystal, and the semilocal search for the defect's structures."]}}